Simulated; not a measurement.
{"material": "amorphous Zr₀.₉Si₀.₁O₂ on GaN", "family": "amorphous insulators on GaN and silicon carbide", "design": {"channel": "GaN", "host": "Zr", "guest": "Si", "share": 0.1, "nitrogen": 0}, "what": "one periodic stack of amorphous Zr₀.₉Si₀.₁O₂ and GaN(0001), with two interfaces", "formula": "Ga120Zr32H18N120O81Si4", "method": "Quenched from the melt with the learned potential PET-MAD, and partly relaxed in r²SCAN with the channel's inner planes held. The barriers use this stack's line-up, HSE06 edges for the channel, and dielectric-dependent PBE0 edges for the vibrating glass. The channel is two mirrored halves, whose backs are capped with hydrogen and face each other across a gap.", "check_against_measurements": {"summary": "Barriers for holes were compared with 18 photoemission values from three groups, mostly of simple oxides on GaN. A change of insulator within one group's values was 0.63 eV off, against 1.03 eV for predicting no change, but among the metal oxides alone it was hardly better than predicting no change. Barriers for electrons failed the same check (1.6 eV off, no better than no change), and oxynitrides, the interface's own dipole and the other properties are unchecked.", "properties": {"barrier for holes": {"bar": "missed, with an error in a change of 0.63 eV, where 0.5 was allowed and predicting no change gives 1.03", "least_change_taken_as_resolved": "0.65 eV"}}, "failed": {"barrier for electrons": "an error in a change of 1.63 eV, against a bar of 0.50 and 1.60 for predicting no change"}}, "known_limit": "Against 12 measured cases on GaN and SiC, ten of this method's conduction edges were within about 0.8 eV, as often high as low. MgO's was about 3 eV too low, and that of an oxide of Al and Ti 1.5 eV too high. So a change in the barrier for electrons between insulators was no better than predicting none.", "caveats": ["By our own rule, a cell is partly crystallised if its cations' strongest Bragg peak is over half a perfect crystal's. Glassy ones have 0.15 to 0.4 of it, and some lie between.", "The hybrid's gaps of these glasses can miss those of real films by about 2 eV either way. Silica's is 9.9 eV against a measured 8.9 (Afanas'ev and Stesmans, 2000), and MgO's barriers on GaN are 2.3 eV for holes and 0.1 for electrons, against a measured 1.2 and 2.8 (Supardan and colleagues, 2019)."], "against_photoemission": "This very pair wasn't compared. In the check's ZrO₂ on GaN, the insulator's conduction edge over the channel's valence edge is 0.32 eV below one group's measured value, and the barrier for holes is 0.75 eV above one group's measured value. This design may miss by another amount.", "quench_ps": 13.8, "partly_crystallised": false, "strongest_bragg_peak_of_the_cations": 0.263, "barriers_ev": {"electrons": 1.45, "holes": 1.094}, "r2scan_gap_at_one_k_point_ev": 2.285, "largest_force_left_ev_angstrom": 0.086, "structure_from_learned_potential": {"lattice_angstrom": [[9.567, 5.524, 0.0], [-9.567, 5.524, 0.0], [0.0, 0.0, 45.111]], "sites_fractional": [["Ga", 0.997, 0.4978, 0.6208], ["Ga", 0.1624, 0.8375, 0.6221], ["Ga", 0.0031, 0.0079, 0.6201], ["Ga", 0.1697, 0.3357, 0.6215], ["Ga", 0.3282, 0.6726, 0.6209], ["Ga", 0.3326, 0.1706, 0.6222], ["Ga", 0.4983, 0.5015, 0.6214], ["Ga", 0.6577, 0.8339, 0.6236], ["Ga", 0.5048, 0.0099, 0.6228], ["Ga", 0.666, 0.3365, 0.6213], ["Ga", 0.8303, 0.6748, 0.6191], ["Ga", 0.835, 0.1688, 0.623], ["N", 0.1619, 0.6701, 0.6075], ["N", 0.3328, 0.0013, 0.6088], ["N", 0.1694, 0.1712, 0.6062], ["N", 0.3329, 0.5067, 0.6083], ["N", 0.4969, 0.839, 0.608], ["N", 0.4993, 0.3363, 0.607], ["N", 0.6605, 0.6712, 0.6073], ["N", 0.8281, 0.9976, 0.6089], ["N", 0.6724, 0.1735, 0.6074], ["N", 0.8329, 0.5057, 0.6078], ["N", 0.9993, 0.8388, 0.6067], ["N", 0.0008, 0.3322, 0.6077], ["Ga", 0.1661, 0.6674, 0.5643], ["Ga", 0.3335, 0.0001, 0.565], ["Ga", 0.1677, 0.1674, 0.5638], ["Ga", 0.3333, 0.5007, 0.5646], ["Ga", 0.5001, 0.8345, 0.5646], ["Ga", 0.4998, 0.3335, 0.5642], ["Ga", 0.6651, 0.6675, 0.5642], ["Ga", 0.832, 0.9992, 0.565], ["Ga", 0.6678, 0.1675, 0.5645], ["Ga", 0.8331, 0.5003, 0.5643], ["Ga", 0.0005, 0.8342, 0.5638], ["Ga", 0.9999, 0.3324, 0.5644], ["N", 0.0, 0.5, 0.5502], ["N", 0.1667, 0.8333, 0.5502], ["N", 0.0, 0.0, 0.5502], ["N", 0.1667, 0.3333, 0.5502], ["N", 0.3333, 0.6667, 0.5502], ["N", 0.3333, 0.1667, 0.5502], ["N", 0.5, 0.5, 0.5502], ["N", 0.6667, 0.8333, 0.5502], ["N", 0.5, 0.0, 0.5502], ["N", 0.6667, 0.3333, 0.5502], ["N", 0.8333, 0.6667, 0.5502], ["N", 0.8333, 0.1667, 0.5502], ["Ga", 0.0, 0.5, 0.5068], ["Ga", 0.1667, 0.8333, 0.5068], ["Ga", 0.0, 0.0, 0.5068], ["Ga", 0.1667, 0.3333, 0.5068], ["Ga", 0.3333, 0.6667, 0.5068], ["Ga", 0.3333, 0.1667, 0.5068], ["Ga", 0.5, 0.5, 0.5068], ["Ga", 0.6667, 0.8333, 0.5068], ["Ga", 0.5, 0.0, 0.5068], ["Ga", 0.6667, 0.3333, 0.5068], ["Ga", 0.8333, 0.6667, 0.5068], ["Ga", 0.8333, 0.1667, 0.5068], ["N", 0.1667, 0.6667, 0.4926], ["N", 0.3333, 1.0, 0.4926], ["N", 0.1667, 0.1667, 0.4926], ["N", 0.3333, 0.5, 0.4926], ["N", 0.5, 0.8333, 0.4926], ["N", 0.5, 0.3333, 0.4926], ["N", 0.6667, 0.6667, 0.4926], ["N", 0.8333, 1.0, 0.4926], ["N", 0.6667, 0.1667, 0.4926], ["N", 0.8333, 0.5, 0.4926], ["N", 0.0, 0.8333, 0.4926], ["N", 1.0, 0.3333, 0.4926], ["Ga", 0.1667, 0.6667, 0.4492], ["Ga", 0.3333, 1.0, 0.4492], ["Ga", 0.1667, 0.1667, 0.4492], ["Ga", 0.3333, 0.5, 0.4492], ["Ga", 0.5, 0.8333, 0.4492], ["Ga", 0.5, 0.3333, 0.4492], ["Ga", 0.6667, 0.6667, 0.4492], ["Ga", 0.8333, 1.0, 0.4492], ["Ga", 0.6667, 0.1667, 0.4492], ["Ga", 0.8333, 0.5, 0.4492], ["Ga", 0.0, 0.8333, 0.4492], ["Ga", 1.0, 0.3333, 0.4492], ["N", 0.0, 0.5, 0.4351], ["N", 0.1667, 0.8333, 0.4351], ["N", 0.0, 0.0, 0.4351], ["N", 0.1667, 0.3333, 0.4351], ["N", 0.3333, 0.6667, 0.4351], ["N", 0.3333, 0.1667, 0.4351], ["N", 0.5, 0.5, 0.4351], ["N", 0.6667, 0.8333, 0.4351], ["N", 0.5, 0.0, 0.4351], ["N", 0.6667, 0.3333, 0.4351], ["N", 0.8333, 0.6667, 0.4351], ["N", 0.8333, 0.1667, 0.4351], ["Ga", 0.0, 0.5, 0.3917], ["Ga", 0.1667, 0.8333, 0.3917], ["Ga", 0.0, 0.0, 0.3917], ["Ga", 0.1667, 0.3333, 0.3917], ["Ga", 0.3333, 0.6667, 0.3917], ["Ga", 0.3333, 0.1667, 0.3917], ["Ga", 0.5, 0.5, 0.3917], ["Ga", 0.6667, 0.8333, 0.3917], ["Ga", 0.5, 0.0, 0.3917], ["Ga", 0.6667, 0.3333, 0.3917], ["Ga", 0.8333, 0.6667, 0.3917], ["Ga", 0.8333, 0.1667, 0.3917], ["N", 0.1667, 0.6667, 0.3775], ["N", 0.3333, 1.0, 0.3775], ["N", 0.1667, 0.1667, 0.3775], ["N", 0.3333, 0.5, 0.3775], ["N", 0.5, 0.8333, 0.3775], ["N", 0.5, 0.3333, 0.3775], ["N", 0.6667, 0.6667, 0.3775], ["N", 0.8333, 1.0, 0.3775], ["N", 0.6667, 0.1667, 0.3775], ["N", 0.8333, 0.5, 0.3775], ["N", 0.0, 0.8333, 0.3775], ["N", 1.0, 0.3333, 0.3775], ["H", 0.3333, 1.0, 0.3549], ["H", 0.1667, 0.1667, 0.3549], ["H", 0.3333, 0.5, 0.3549], ["H", 0.5, 0.8333, 0.3549], ["H", 0.6667, 0.6667, 0.3549], ["H", 0.6667, 0.1667, 0.3549], ["H", 0.8333, 0.5, 0.3549], ["H", 0.0, 0.8333, 0.3549], ["H", 1.0, 0.3333, 0.3549], ["Ga", 0.9999, 0.4926, 0.0002], ["Ga", 0.1685, 0.8249, 0.0001], ["Ga", 0.004, 0.9928, 0.9987], ["Ga", 0.1682, 0.3286, 0.0039], ["Ga", 0.3364, 0.6584, 0.9974], ["Ga", 0.33, 0.1552, 0.002], ["Ga", 0.4956, 0.487, 0.9987], ["Ga", 0.6689, 0.8306, 0.9993], ["Ga", 0.5065, 0.9969, 0.9988], ["Ga", 0.6683, 0.3278, 0.9996], ["Ga", 0.8346, 0.6604, 0.0011], ["Ga", 0.8378, 0.1627, 0.0002], ["N", 0.1691, 0.6579, 0.0131], ["N", 0.3372, 0.9915, 0.0144], ["N", 0.1653, 0.1591, 0.0148], ["N", 0.3369, 0.4954, 0.0149], ["N", 0.5005, 0.827, 0.0131], ["N", 0.4999, 0.3247, 0.0141], ["N", 0.6636, 0.6586, 0.0125], ["N", 0.8378, 0.996, 0.0138], ["N", 0.6722, 0.1652, 0.0141], ["N", 0.8341, 0.4943, 0.0142], ["N", 0.0015, 0.8265, 0.0146], ["N", 0.9999, 0.3285, 0.0157], ["Ga", 0.1675, 0.6653, 0.0568], ["Ga", 0.3344, 0.9984, 0.0575], ["Ga", 0.166, 0.1649, 0.058], ["Ga", 0.3347, 0.5007, 0.0577], ["Ga", 0.4997, 0.8323, 0.0567], ["Ga", 0.5003, 0.3328, 0.0574], ["Ga", 0.6657, 0.6655, 0.0568], ["Ga", 0.8343, 0.9997, 0.0571], ["Ga", 0.6674, 0.1666, 0.0573], ["Ga", 0.8335, 0.499, 0.0576], ["Ga", 0.0005, 0.8329, 0.0575], ["Ga", 0.9992, 0.3327, 0.0583], ["N", 0.0, 0.5, 0.0718], ["N", 0.1667, 0.8333, 0.0718], ["N", 0.0, 0.0, 0.0718], ["N", 0.1667, 0.3333, 0.0718], ["N", 0.3333, 0.6667, 0.0718], ["N", 0.3333, 0.1667, 0.0718], ["N", 0.5, 0.5, 0.0718], ["N", 0.6667, 0.8333, 0.0718], ["N", 0.5, 0.0, 0.0718], ["N", 0.6667, 0.3333, 0.0718], ["N", 0.8333, 0.6667, 0.0718], ["N", 0.8333, 0.1667, 0.0718], ["Ga", 0.0, 0.5, 0.1151], ["Ga", 0.1667, 0.8333, 0.1151], ["Ga", 0.0, 0.0, 0.1151], ["Ga", 0.1667, 0.3333, 0.1151], ["Ga", 0.3333, 0.6667, 0.1151], ["Ga", 0.3333, 0.1667, 0.1151], ["Ga", 0.5, 0.5, 0.1151], ["Ga", 0.6667, 0.8333, 0.1151], ["Ga", 0.5, 0.0, 0.1151], ["Ga", 0.6667, 0.3333, 0.1151], ["Ga", 0.8333, 0.6667, 0.1151], ["Ga", 0.8333, 0.1667, 0.1151], ["N", 0.1667, 0.6667, 0.1293], ["N", 0.3333, 1.0, 0.1293], ["N", 0.1667, 0.1667, 0.1293], ["N", 0.3333, 0.5, 0.1293], ["N", 0.5, 0.8333, 0.1293], ["N", 0.5, 0.3333, 0.1293], ["N", 0.6667, 0.6667, 0.1293], ["N", 0.8333, 1.0, 0.1293], ["N", 0.6667, 0.1667, 0.1293], ["N", 0.8333, 0.5, 0.1293], ["N", 0.0, 0.8333, 0.1293], ["N", 1.0, 0.3333, 0.1293], ["Ga", 0.1667, 0.6667, 0.1727], ["Ga", 0.3333, 1.0, 0.1727], ["Ga", 0.1667, 0.1667, 0.1727], ["Ga", 0.3333, 0.5, 0.1727], ["Ga", 0.5, 0.8333, 0.1727], ["Ga", 0.5, 0.3333, 0.1727], ["Ga", 0.6667, 0.6667, 0.1727], ["Ga", 0.8333, 1.0, 0.1727], ["Ga", 0.6667, 0.1667, 0.1727], ["Ga", 0.8333, 0.5, 0.1727], ["Ga", 0.0, 0.8333, 0.1727], ["Ga", 1.0, 0.3333, 0.1727], ["N", 0.0, 0.5, 0.1869], ["N", 0.1667, 0.8333, 0.1869], ["N", 0.0, 0.0, 0.1869], ["N", 0.1667, 0.3333, 0.1869], ["N", 0.3333, 0.6667, 0.1869], ["N", 0.3333, 0.1667, 0.1869], ["N", 0.5, 0.5, 0.1869], ["N", 0.6667, 0.8333, 0.1869], ["N", 0.5, 0.0, 0.1869], ["N", 0.6667, 0.3333, 0.1869], ["N", 0.8333, 0.6667, 0.1869], ["N", 0.8333, 0.1667, 0.1869], ["Ga", 0.0, 0.5, 0.2303], ["Ga", 0.1667, 0.8333, 0.2303], ["Ga", 0.0, 0.0, 0.2303], ["Ga", 0.1667, 0.3333, 0.2303], ["Ga", 0.3333, 0.6667, 0.2303], ["Ga", 0.3333, 0.1667, 0.2303], ["Ga", 0.5, 0.5, 0.2303], ["Ga", 0.6667, 0.8333, 0.2303], ["Ga", 0.5, 0.0, 0.2303], ["Ga", 0.6667, 0.3333, 0.2303], ["Ga", 0.8333, 0.6667, 0.2303], ["Ga", 0.8333, 0.1667, 0.2303], ["N", 0.1667, 0.6667, 0.2445], ["N", 0.3333, 1.0, 0.2445], ["N", 0.1667, 0.1667, 0.2445], ["N", 0.3333, 0.5, 0.2445], ["N", 0.5, 0.8333, 0.2445], ["N", 0.5, 0.3333, 0.2445], ["N", 0.6667, 0.6667, 0.2445], ["N", 0.8333, 1.0, 0.2445], ["N", 0.6667, 0.1667, 0.2445], ["N", 0.8333, 0.5, 0.2445], ["N", 0.0, 0.8333, 0.2445], ["N", 1.0, 0.3333, 0.2445], ["H", 0.3333, 1.0, 0.2671], ["H", 0.1667, 0.1667, 0.2671], ["H", 0.3333, 0.5, 0.2671], ["H", 0.5, 0.8333, 0.2671], ["H", 0.6667, 0.6667, 0.2671], ["H", 0.6667, 0.1667, 0.2671], ["H", 0.8333, 0.5, 0.2671], ["H", 0.0, 0.8333, 0.2671], ["H", 1.0, 0.3333, 0.2671], ["O", 0.3998, 0.7211, 0.7604], ["Zr", 0.9642, 0.8554, 0.686], ["Zr", 0.2109, 0.5247, 0.7471], ["O", 0.1241, 0.1958, 0.8628], ["Zr", 0.1003, 0.6479, 0.6858], ["O", 0.3167, 0.7017, 0.6624], ["O", 0.7092, 0.86, 0.9589], ["O", 0.3521, 0.6293, 0.9576], ["O", 0.3198, 0.2487, 0.7754], ["O", 0.7003, 0.7151, 0.8556], ["O", 0.0119, 0.4862, 0.6609], ["Zr", 0.033, 0.1897, 0.6917], ["O", 0.3777, 0.0618, 0.7274], ["O", 0.6253, 0.1185, 0.7631], ["Zr", 0.4897, 0.1733, 0.6898], ["Si", 0.0144, 0.3323, 0.9479], ["Zr", 0.3973, 0.974, 0.8749], ["O", 0.6498, 0.8983, 0.7354], ["O", 0.9115, 0.6257, 0.7017], ["Zr", 0.4425, 0.9365, 0.7529], ["O", 0.3832, 0.4696, 0.7425], ["O", 0.0168, 0.9629, 0.9582], ["O", 0.1704, 0.8163, 0.9597], ["O", 0.2285, 0.8216, 0.8981], ["O", 0.8769, 0.2226, 0.8368], ["Zr", 0.3502, 0.3986, 0.6955], ["O", 0.6792, 0.2026, 0.7092], ["O", 0.5302, 0.9094, 0.9001], ["O", 0.9941, 0.7034, 0.8507], ["O", 0.2539, 0.9237, 0.7758], ["O", 0.4069, 0.0761, 0.9144], ["Zr", 0.3636, 0.7146, 0.8105], ["O", 0.6054, 0.8413, 0.6654], ["Zr", 0.6625, 0.4051, 0.8028], ["O", 0.6206, 0.3895, 0.9038], ["O", 0.8817, 0.1706, 0.7259], ["O", 0.1608, 0.3974, 0.7112], ["O", 0.039, 0.0387, 0.774], ["O", 0.4424, 0.6363, 0.7038], ["O", 0.4549, 0.4308, 0.9581], ["Zr", 0.803, 0.5007, 0.9284], ["O", 0.3103, 0.1256, 0.9615], ["Zr", 0.6863, 0.5179, 0.685], ["Zr", 0.9857, 0.0871, 0.8172], ["Zr", 0.8586, 0.9862, 0.7518], ["O", 0.7687, 0.7802, 0.7649], ["O", 0.3139, 0.2705, 0.9073], ["O", 0.8464, 0.9774, 0.8508], ["Zr", 0.6325, 0.862, 0.8672], ["O", 0.0936, 0.2818, 0.8041], ["O", 0.8306, 0.6503, 0.9596], ["O", 0.7617, 0.8898, 0.904], ["Zr", 0.4703, 0.2626, 0.9346], ["O", 0.5098, 0.3599, 0.7072], ["O", 0.3055, 0.0922, 0.8638], ["Zr", 0.5904, 0.5176, 0.8736], ["O", 0.6654, 0.3535, 0.662], ["O", 0.8142, 0.0544, 0.7898], ["O", 0.5496, 0.0584, 0.6622], ["O", 0.8079, 0.7035, 0.6594], ["Zr", 0.8013, 0.2936, 0.748], ["O", 0.0382, 0.9302, 0.8276], ["Si", 0.4542, 0.7648, 0.6841], ["Zr", 0.6863, 0.0075, 0.9311], ["O", 0.1941, 0.3221, 0.6617], ["O", 0.9523, 0.5226, 0.9018], ["O", 0.1903, 0.1757, 0.7144], ["O", 0.8148, 0.1653, 0.9011], ["O", 0.0351, 0.0272, 0.6604], ["O", 0.9731, 0.4495, 0.959], ["O", 0.5517, 0.2093, 0.8132], ["Zr", 0.8685, 0.6722, 0.7474], ["O", 0.9467, 0.6803, 0.7867], ["O", 0.0216, 0.9004, 0.9037], ["O", 0.1527, 0.6214, 0.8006], ["O", 0.4668, 0.7133, 0.8445], ["O", 0.6925, 0.6449, 0.7188], ["O", 0.5088, 0.5048, 0.6625], ["Zr", 0.0167, 0.4028, 0.8096], ["O", 0.0913, 0.3729, 0.9149], ["O", 0.4629, 0.888, 0.7056], ["O", 0.4946, 0.9142, 0.7962], ["O", 0.0286, 0.869, 0.7293], ["Zr", 0.1147, 0.8054, 0.8104], ["O", 0.7635, 0.4551, 0.7496], ["Zr", 0.5707, 0.6899, 0.7452], ["O", 0.41, 0.3649, 0.8543], ["Zr", 0.3346, 0.4811, 0.9319], ["O", 0.3164, 0.5029, 0.7921], ["O", 0.7058, 0.4839, 0.8406], ["O", 0.1797, 0.6628, 0.7254], ["Zr", 0.9803, 0.2612, 0.8763], ["O", 0.1527, 0.3404, 0.9636], ["Zr", 0.1017, 0.6437, 0.8749], ["Zr", 0.1956, 0.9545, 0.9317], ["O", 0.4753, 0.574, 0.9007], ["O", 0.0133, 0.4065, 0.7611], ["O", 0.5534, 0.5, 0.7836], ["Zr", 0.8468, 0.8196, 0.9346], ["O", 0.6601, 0.3388, 0.9581], ["O", 0.878, 0.1795, 0.9579], ["O", 0.0852, 0.4675, 0.8545], ["O", 0.5807, 0.0111, 0.8497], ["Si", 0.3859, 0.4157, 0.7773], ["Zr", 0.6646, 0.1127, 0.8111], ["Zr", 0.9069, 0.8281, 0.8652], ["O", 0.8079, 0.3322, 0.7955], ["Si", 0.2875, 0.2283, 0.8711], ["O", 0.7923, 0.6547, 0.903], ["Zr", 0.2169, 0.0708, 0.7509], ["Zr", 0.6981, 0.0392, 0.6946], ["O", 0.1202, 0.8191, 0.6636], ["O", 0.8775, 0.9706, 0.7039], ["O", 0.8554, 0.1516, 0.664], ["O", 0.2735, 0.813, 0.8403], ["O", 0.5642, 0.0212, 0.9603], ["O", 0.3553, 0.1767, 0.6621]]}, "structure_after_r2scan": {"lattice_angstrom": [[9.567, 5.524, 0.0], [-9.567, 5.524, 0.0], [0.0, 0.0, 45.111]], "sites_fractional": [["Ga", 0.998, 0.4995, 0.6215], ["Ga", 0.1644, 0.8398, 0.6221], ["Ga", 0.0046, 0.0091, 0.62], ["Ga", 0.1729, 0.3372, 0.6214], ["Ga", 0.3301, 0.6727, 0.6201], ["Ga", 0.3341, 0.171, 0.6225], ["Ga", 0.5019, 0.5019, 0.6231], ["Ga", 0.6595, 0.8342, 0.6226], ["Ga", 0.5061, 0.0107, 0.6222], ["Ga", 0.6671, 0.3366, 0.6222], ["Ga", 0.8309, 0.6733, 0.6204], ["Ga", 0.8373, 0.1709, 0.6222], ["N", 0.1631, 0.6711, 0.6077], ["N", 0.3343, 0.0028, 0.6085], ["N", 0.1713, 0.1722, 0.6062], ["N", 0.3369, 0.5075, 0.6084], ["N", 0.4983, 0.8396, 0.6075], ["N", 0.5011, 0.3368, 0.6075], ["N", 0.6624, 0.6709, 0.6076], ["N", 0.8298, 0.9991, 0.6085], ["N", 0.6743, 0.175, 0.6072], ["N", 0.8334, 0.5055, 0.6081], ["N", 0.9993, 0.8385, 0.6071], ["N", 0.0042, 0.3355, 0.6078], ["Ga", 0.1658, 0.6674, 0.5644], ["Ga", 0.3336, 0.0005, 0.5649], ["Ga", 0.1681, 0.1676, 0.5638], ["Ga", 0.3343, 0.5007, 0.5647], ["Ga", 0.5002, 0.8347, 0.5643], ["Ga", 0.5001, 0.3337, 0.5647], ["Ga", 0.6653, 0.6671, 0.5645], ["Ga", 0.8323, 0.9995, 0.5648], ["Ga", 0.668, 0.1681, 0.5644], ["Ga", 0.833, 0.5003, 0.5646], ["Ga", 0.0001, 0.8339, 0.5641], ["Ga", 0.0006, 0.3333, 0.5645], ["N", 0.0, 0.5, 0.5502], ["N", 0.1667, 0.8333, 0.5502], ["N", 0.0, 0.0, 0.5502], ["N", 0.1667, 0.3333, 0.5502], ["N", 0.3333, 0.6667, 0.5502], ["N", 0.3333, 0.1667, 0.5502], ["N", 0.5, 0.5, 0.5502], ["N", 0.6667, 0.8333, 0.5502], ["N", 0.5, 0.0, 0.5502], ["N", 0.6667, 0.3333, 0.5502], ["N", 0.8333, 0.6667, 0.5502], ["N", 0.8333, 0.1667, 0.5502], ["Ga", 0.0, 0.5, 0.5068], ["Ga", 0.1667, 0.8333, 0.5068], ["Ga", 0.0, 0.0, 0.5068], ["Ga", 0.1667, 0.3333, 0.5068], ["Ga", 0.3333, 0.6667, 0.5068], ["Ga", 0.3333, 0.1667, 0.5068], ["Ga", 0.5, 0.5, 0.5068], ["Ga", 0.6667, 0.8333, 0.5068], ["Ga", 0.5, 0.0, 0.5068], ["Ga", 0.6667, 0.3333, 0.5068], ["Ga", 0.8333, 0.6667, 0.5068], ["Ga", 0.8333, 0.1667, 0.5068], ["N", 0.1667, 0.6667, 0.4926], ["N", 0.3333, 1.0, 0.4926], ["N", 0.1667, 0.1667, 0.4926], ["N", 0.3333, 0.5, 0.4926], ["N", 0.5, 0.8333, 0.4926], ["N", 0.5, 0.3333, 0.4926], ["N", 0.6667, 0.6667, 0.4926], ["N", 0.8333, 1.0, 0.4926], ["N", 0.6667, 0.1667, 0.4926], ["N", 0.8333, 0.5, 0.4926], ["N", 0.0, 0.8333, 0.4926], ["N", 1.0, 0.3333, 0.4926], ["Ga", 0.1667, 0.6667, 0.4492], ["Ga", 0.3333, 1.0, 0.4492], ["Ga", 0.1667, 0.1667, 0.4492], ["Ga", 0.3333, 0.5, 0.4492], ["Ga", 0.5, 0.8333, 0.4492], ["Ga", 0.5, 0.3333, 0.4492], ["Ga", 0.6667, 0.6667, 0.4492], ["Ga", 0.8333, 1.0, 0.4492], ["Ga", 0.6667, 0.1667, 0.4492], ["Ga", 0.8333, 0.5, 0.4492], ["Ga", 0.0, 0.8333, 0.4492], ["Ga", 1.0, 0.3333, 0.4492], ["N", 0.0, 0.5, 0.4351], ["N", 0.1667, 0.8333, 0.4351], ["N", 0.0, 0.0, 0.4351], ["N", 0.1667, 0.3333, 0.4351], ["N", 0.3333, 0.6667, 0.4351], ["N", 0.3333, 0.1667, 0.4351], ["N", 0.5, 0.5, 0.4351], ["N", 0.6667, 0.8333, 0.4351], ["N", 0.5, 0.0, 0.4351], ["N", 0.6667, 0.3333, 0.4351], ["N", 0.8333, 0.6667, 0.4351], ["N", 0.8333, 0.1667, 0.4351], ["Ga", 0.0, 0.5, 0.3917], ["Ga", 0.1667, 0.8333, 0.3917], ["Ga", 0.0, 0.0, 0.3917], ["Ga", 0.1667, 0.3333, 0.3917], ["Ga", 0.3333, 0.6667, 0.3917], ["Ga", 0.3333, 0.1667, 0.3917], ["Ga", 0.5, 0.5, 0.3917], ["Ga", 0.6667, 0.8333, 0.3917], ["Ga", 0.5, 0.0, 0.3917], ["Ga", 0.6667, 0.3333, 0.3917], ["Ga", 0.8333, 0.6667, 0.3917], ["Ga", 0.8333, 0.1667, 0.3917], ["N", 0.1667, 0.6667, 0.3775], ["N", 0.3333, 1.0, 0.3775], ["N", 0.1667, 0.1667, 0.3775], ["N", 0.3333, 0.5, 0.3775], ["N", 0.5, 0.8333, 0.3775], ["N", 0.5, 0.3333, 0.3775], ["N", 0.6667, 0.6667, 0.3775], ["N", 0.8333, 1.0, 0.3775], ["N", 0.6667, 0.1667, 0.3775], ["N", 0.8333, 0.5, 0.3775], ["N", 0.0, 0.8333, 0.3775], ["N", 1.0, 0.3333, 0.3775], ["H", 0.3333, 1.0, 0.3549], ["H", 0.1667, 0.1667, 0.3549], ["H", 0.3333, 0.5, 0.3549], ["H", 0.5, 0.8333, 0.3549], ["H", 0.6667, 0.6667, 0.3549], ["H", 0.6667, 0.1667, 0.3549], ["H", 0.8333, 0.5, 0.3549], ["H", 0.0, 0.8333, 0.3549], ["H", 1.0, 0.3333, 0.3549], ["Ga", 0.9976, 0.494, 0.0004], ["Ga", 0.1664, 0.8272, 0.0003], ["Ga", 0.0023, 0.9953, 0.9993], ["Ga", 0.1655, 0.3302, 0.0036], ["Ga", 0.333, 0.6601, 0.9978], ["Ga", 0.3285, 0.1575, 0.0023], ["Ga", 0.493, 0.4892, 0.9988], ["Ga", 0.6665, 0.8329, 0.9997], ["Ga", 0.5036, 0.9989, 0.9991], ["Ga", 0.6666, 0.3303, 0.9995], ["Ga", 0.8329, 0.6635, 0.0014], ["Ga", 0.8358, 0.1643, 0.0004], ["N", 0.1664, 0.6598, 0.0133], ["N", 0.335, 0.9934, 0.0146], ["N", 0.1642, 0.1617, 0.015], ["N", 0.3342, 0.4966, 0.0149], ["N", 0.4982, 0.8288, 0.0133], ["N", 0.4984, 0.327, 0.0142], ["N", 0.6615, 0.6608, 0.0127], ["N", 0.836, 0.998, 0.0141], ["N", 0.6706, 0.1672, 0.0141], ["N", 0.8323, 0.4968, 0.0142], ["N", 0.0001, 0.8288, 0.0149], ["N", 0.9979, 0.3298, 0.0159], ["Ga", 0.1671, 0.6656, 0.0569], ["Ga", 0.334, 0.9987, 0.0576], ["Ga", 0.1658, 0.1655, 0.058], ["Ga", 0.3343, 0.5007, 0.0576], ["Ga", 0.4993, 0.8326, 0.0568], ["Ga", 0.5002, 0.3331, 0.0574], ["Ga", 0.6653, 0.6658, 0.0568], ["Ga", 0.8341, 0.0001, 0.0573], ["Ga", 0.6673, 0.167, 0.0573], ["Ga", 0.8332, 0.4993, 0.0575], ["Ga", 0.0003, 0.8331, 0.0577], ["Ga", 0.9991, 0.3329, 0.0583], ["N", 0.0, 0.5, 0.0718], ["N", 0.1667, 0.8333, 0.0718], ["N", 0.0, 0.0, 0.0718], ["N", 0.1667, 0.3333, 0.0718], ["N", 0.3333, 0.6667, 0.0718], ["N", 0.3333, 0.1667, 0.0718], ["N", 0.5, 0.5, 0.0718], ["N", 0.6667, 0.8333, 0.0718], ["N", 0.5, 0.0, 0.0718], ["N", 0.6667, 0.3333, 0.0718], ["N", 0.8333, 0.6667, 0.0718], ["N", 0.8333, 0.1667, 0.0718], ["Ga", 0.0, 0.5, 0.1151], ["Ga", 0.1667, 0.8333, 0.1151], ["Ga", 0.0, 0.0, 0.1151], ["Ga", 0.1667, 0.3333, 0.1151], ["Ga", 0.3333, 0.6667, 0.1151], ["Ga", 0.3333, 0.1667, 0.1151], ["Ga", 0.5, 0.5, 0.1151], ["Ga", 0.6667, 0.8333, 0.1151], ["Ga", 0.5, 0.0, 0.1151], ["Ga", 0.6667, 0.3333, 0.1151], ["Ga", 0.8333, 0.6667, 0.1151], ["Ga", 0.8333, 0.1667, 0.1151], ["N", 0.1667, 0.6667, 0.1293], ["N", 0.3333, 1.0, 0.1293], ["N", 0.1667, 0.1667, 0.1293], ["N", 0.3333, 0.5, 0.1293], ["N", 0.5, 0.8333, 0.1293], ["N", 0.5, 0.3333, 0.1293], ["N", 0.6667, 0.6667, 0.1293], ["N", 0.8333, 1.0, 0.1293], ["N", 0.6667, 0.1667, 0.1293], ["N", 0.8333, 0.5, 0.1293], ["N", 0.0, 0.8333, 0.1293], ["N", 1.0, 0.3333, 0.1293], ["Ga", 0.1667, 0.6667, 0.1727], ["Ga", 0.3333, 1.0, 0.1727], ["Ga", 0.1667, 0.1667, 0.1727], ["Ga", 0.3333, 0.5, 0.1727], ["Ga", 0.5, 0.8333, 0.1727], ["Ga", 0.5, 0.3333, 0.1727], ["Ga", 0.6667, 0.6667, 0.1727], ["Ga", 0.8333, 1.0, 0.1727], ["Ga", 0.6667, 0.1667, 0.1727], ["Ga", 0.8333, 0.5, 0.1727], ["Ga", 0.0, 0.8333, 0.1727], ["Ga", 1.0, 0.3333, 0.1727], ["N", 0.0, 0.5, 0.1869], ["N", 0.1667, 0.8333, 0.1869], ["N", 0.0, 0.0, 0.1869], ["N", 0.1667, 0.3333, 0.1869], ["N", 0.3333, 0.6667, 0.1869], ["N", 0.3333, 0.1667, 0.1869], ["N", 0.5, 0.5, 0.1869], ["N", 0.6667, 0.8333, 0.1869], ["N", 0.5, 0.0, 0.1869], ["N", 0.6667, 0.3333, 0.1869], ["N", 0.8333, 0.6667, 0.1869], ["N", 0.8333, 0.1667, 0.1869], ["Ga", 0.0, 0.5, 0.2303], ["Ga", 0.1667, 0.8333, 0.2303], ["Ga", 0.0, 0.0, 0.2303], ["Ga", 0.1667, 0.3333, 0.2303], ["Ga", 0.3333, 0.6667, 0.2303], ["Ga", 0.3333, 0.1667, 0.2303], ["Ga", 0.5, 0.5, 0.2303], ["Ga", 0.6667, 0.8333, 0.2303], ["Ga", 0.5, 0.0, 0.2303], ["Ga", 0.6667, 0.3333, 0.2303], ["Ga", 0.8333, 0.6667, 0.2303], ["Ga", 0.8333, 0.1667, 0.2303], ["N", 0.1667, 0.6667, 0.2445], ["N", 0.3333, 1.0, 0.2445], ["N", 0.1667, 0.1667, 0.2445], ["N", 0.3333, 0.5, 0.2445], ["N", 0.5, 0.8333, 0.2445], ["N", 0.5, 0.3333, 0.2445], ["N", 0.6667, 0.6667, 0.2445], ["N", 0.8333, 1.0, 0.2445], ["N", 0.6667, 0.1667, 0.2445], ["N", 0.8333, 0.5, 0.2445], ["N", 0.0, 0.8333, 0.2445], ["N", 1.0, 0.3333, 0.2445], ["H", 0.3333, 1.0, 0.2671], ["H", 0.1667, 0.1667, 0.2671], ["H", 0.3333, 0.5, 0.2671], ["H", 0.5, 0.8333, 0.2671], ["H", 0.6667, 0.6667, 0.2671], ["H", 0.6667, 0.1667, 0.2671], ["H", 0.8333, 0.5, 0.2671], ["H", 0.0, 0.8333, 0.2671], ["H", 1.0, 0.3333, 0.2671], ["O", 0.4104, 0.7316, 0.7608], ["Zr", 0.9624, 0.8584, 0.6856], ["Zr", 0.2168, 0.5274, 0.7461], ["O", 0.1156, 0.2026, 0.8654], ["Zr", 0.1147, 0.6612, 0.6853], ["O", 0.3193, 0.6971, 0.6617], ["O", 0.701, 0.8658, 0.9594], ["O", 0.3379, 0.628, 0.9581], ["O", 0.3245, 0.2581, 0.7765], ["O", 0.6908, 0.7329, 0.8567], ["O", 0.0083, 0.4957, 0.6619], ["Zr", 0.0397, 0.1973, 0.691], ["O", 0.3775, 0.0536, 0.7299], ["O", 0.6415, 0.1377, 0.7641], ["Zr", 0.4851, 0.1646, 0.6904], ["Si", 0.0051, 0.3318, 0.9477], ["Zr", 0.3871, 0.9852, 0.8739], ["O", 0.6497, 0.9123, 0.7362], ["O", 0.9371, 0.6573, 0.7024], ["Zr", 0.4806, 0.953, 0.7492], ["O", 0.3906, 0.4743, 0.7424], ["O", 0.012, 0.9687, 0.959], ["O", 0.1663, 0.8226, 0.96], ["O", 0.2233, 0.8323, 0.8983], ["O", 0.8551, 0.2435, 0.8364], ["Zr", 0.3585, 0.3982, 0.6953], ["O", 0.6671, 0.1821, 0.7103], ["O", 0.5236, 0.92, 0.8994], ["O", 0.9803, 0.7119, 0.8538], ["O", 0.1946, 0.9207, 0.7792], ["O", 0.4017, 0.0856, 0.914], ["Zr", 0.3564, 0.7351, 0.8091], ["O", 0.6091, 0.8389, 0.6641], ["Zr", 0.6847, 0.4471, 0.8049], ["O", 0.611, 0.4021, 0.9044], ["O", 0.889, 0.1793, 0.7246], ["O", 0.1679, 0.4014, 0.7105], ["O", 0.0425, 0.0664, 0.7734], ["O", 0.4487, 0.6397, 0.704], ["O", 0.4478, 0.4361, 0.9585], ["Zr", 0.7931, 0.5104, 0.9286], ["O", 0.3075, 0.1301, 0.962], ["Zr", 0.7037, 0.5084, 0.6899], ["Zr", 0.9761, 0.0917, 0.8162], ["Zr", 0.8646, 0.9953, 0.7504], ["O", 0.7691, 0.7902, 0.7646], ["O", 0.307, 0.2785, 0.9085], ["O", 0.8443, 0.0049, 0.8527], ["Zr", 0.6281, 0.8826, 0.8664], ["O", 0.0901, 0.2917, 0.8102], ["O", 0.8253, 0.6593, 0.96], ["O", 0.7571, 0.9015, 0.9042], ["Zr", 0.4642, 0.2689, 0.9347], ["O", 0.512, 0.3514, 0.7085], ["O", 0.2972, 0.1042, 0.864], ["Zr", 0.5793, 0.5325, 0.8749], ["O", 0.6691, 0.3508, 0.663], ["O", 0.8117, 0.059, 0.7893], ["O", 0.5514, 0.0586, 0.6613], ["O", 0.8109, 0.6949, 0.6608], ["Zr", 0.8124, 0.3043, 0.7461], ["O", 0.0111, 0.9262, 0.8271], ["Si", 0.4587, 0.762, 0.6828], ["Zr", 0.6768, 0.0136, 0.9311], ["O", 0.2004, 0.3268, 0.6615], ["O", 0.9508, 0.5388, 0.9046], ["O", 0.192, 0.1776, 0.7138], ["O", 0.8011, 0.1731, 0.9011], ["O", 0.0353, 0.0304, 0.6602], ["O", 0.9673, 0.4494, 0.9599], ["O", 0.5655, 0.2465, 0.8135], ["Zr", 0.8716, 0.6841, 0.7467], ["O", 0.8988, 0.6475, 0.7889], ["O", 0.0146, 0.9084, 0.9047], ["O", 0.1417, 0.6304, 0.801], ["O", 0.4639, 0.7364, 0.8422], ["O", 0.6974, 0.6489, 0.7192], ["O", 0.5141, 0.4998, 0.664], ["Zr", 0.0133, 0.4142, 0.8099], ["O", 0.0768, 0.3699, 0.9145], ["O", 0.4648, 0.8858, 0.703], ["O", 0.4741, 0.9357, 0.7944], ["O", 0.0133, 0.8844, 0.7308], ["Zr", 0.0857, 0.7948, 0.8119], ["O", 0.7783, 0.4631, 0.735], ["Zr", 0.5724, 0.6935, 0.7455], ["O", 0.401, 0.3784, 0.8559], ["Zr", 0.3223, 0.4813, 0.9321], ["O", 0.31, 0.5074, 0.7906], ["O", 0.7042, 0.504, 0.8441], ["O", 0.1838, 0.6664, 0.7255], ["Zr", 0.9637, 0.2612, 0.8752], ["O", 0.1431, 0.3382, 0.9633], ["Zr", 0.0937, 0.6526, 0.8761], ["Zr", 0.1898, 0.9604, 0.9321], ["O", 0.4615, 0.5842, 0.9014], ["O", 0.0223, 0.4065, 0.7613], ["O", 0.5569, 0.5166, 0.7839], ["Zr", 0.8401, 0.8294, 0.9353], ["O", 0.6549, 0.3463, 0.9583], ["O", 0.8688, 0.1795, 0.9581], ["O", 0.0713, 0.4748, 0.8555], ["O", 0.5686, 0.0255, 0.8486], ["Si", 0.3875, 0.4242, 0.7777], ["Zr", 0.6607, 0.1381, 0.8109], ["Zr", 0.8963, 0.8425, 0.8667], ["O", 0.8139, 0.3603, 0.7919], ["Si", 0.2787, 0.2393, 0.8721], ["O", 0.7801, 0.6657, 0.904], ["Zr", 0.2173, 0.0785, 0.7528], ["Zr", 0.7042, 0.0384, 0.6921], ["O", 0.1302, 0.8311, 0.6635], ["O", 0.8673, 0.9718, 0.7021], ["O", 0.8615, 0.1608, 0.663], ["O", 0.2573, 0.8214, 0.84], ["O", 0.5544, 0.026, 0.9604], ["O", 0.3549, 0.1745, 0.6625]]}, "definitions": "The barrier for holes is the channel's valence edge less the insulator's, and that for electrons is the insulator's conduction edge less the channel's. By our own rule, the glass's valence edge passes over one filled level for every 20 anions, which in oxides usually puts it 0.2 to 0.7 eV under the highest, and with nitrogen can put it further. Its conduction edge passes over up to as many empty levels that are spread over fewer than ten atoms.", "run_times": ["r²SCAN and HSE06 on the channel's crystal (4 atoms): 11 s on 16 vCPUs (Intel Xeon).", "melt, quench and vibrations of the glass with PET-MAD, 6 runs (99 atoms): 1,009 to 1,249 s each on 4 vCPUs (Intel Xeon).", "r²SCAN relaxation of the glass in the DFT code, 6 runs (99 atoms): 98 to 351 s each on 16 vCPUs (AMD EPYC, Intel Xeon).", "levels of the glass in the DFT code, once with HSE06 and twice with dielectric-dependent PBE0, 6 runs (99 atoms): 183 to 368 s each on 16 vCPUs (AMD EPYC).", "melt and quench of the insulator on the channel with PET-MAD, 10 runs (285 atoms): 648 to 1,609 s each on 16 vCPUs (AMD EPYC, Intel Xeon).", "r²SCAN relaxation of the stack in the DFT code, 10 runs (375 atoms): 331 to 1,126 s each on 16 vCPUs (AMD EPYC, Intel Xeon)."]}